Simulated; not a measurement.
{"formula": "Ag8TiSe6", "space_group": "Pmn2_1", "property": "effective masses", "method": {"name": "r²SCAN without spin–orbit coupling or phonons, as the bare bands' conductivity masses, averaged over each edge's carriers at 300 K", "program": "The DFT code and BoltzTraP2 26.3.1", "known_error": "In our tests against HSE06 with spin–orbit coupling, r²SCAN's mean masses were 8% off for the electrons of 12 semiconductors and 13% off for the holes of nine, which were mostly too light."}, "notes": ["A carrier's mass is the harmonic mean over directions.", "The distance to the next band is the least at one k-point, among the states within 0.1 eV of the edge.", "Coordinates of k are in the reciprocal axes of the conventional cell.", "The remaining notes are on the crystal's structure and ground state.", "r²SCAN puts Cu's and Ag's filled d levels too high, so such a compound's gap is typically 0.6 to 1.1 eV too narrow, and can close."], "values": {"electron_mass_mₑ": 0.28, "electron_masses_by_direction_mₑ": {"along b": 0.27, "along a": 0.28, "along c": 0.29}, "electron_density_of_states_mass_mₑ": 0.27, "effective_density_of_conduction_states_at_300_K_per_cm3": 3.4e+18, "conduction_bottom_at": "Γ", "distance_to_the_next_conduction_band_eV": 0.46, "hole_mass_mₑ": 1.0, "hole_masses_by_direction_mₑ": {"along b": 0.79, "along c": 1.1, "along a": 1.3}, "hole_density_of_states_mass_mₑ": 3.8, "effective_density_of_valence_states_at_300_K_per_cm3": 1.8e+20, "valence_top_at": "near k = (0.33, 0, 0.33)", "distance_to_the_next_valence_band_eV": 0.0}, "structure": {"cell": {"a": 8.031, "b": 7.725, "c": 10.881}, "sites": [["Ag", "2a", 0, 0.1207, 0], ["Ag", "2a", 0, 0.2021, 0.4307], ["Ag", "4b", 0.1885, 0.0306, 0.2286], ["Ag", "4b", 0.2113, 0.6124, 0.8246], ["Ag", "4b", 0.2279, 0.6661, 0.1061], ["Ti", "2a", 0, 0.7651, 0.4751], ["Se", "2a", 0, 0.0019, 0.6182], ["Se", "2a", 0, 0.3181, 0.2033], ["Se", "2a", 0, 0.5223, 0.6143], ["Se", "2a", 0, 0.7835, 0.9649], ["Se", "4b", 0.2486, 0.2535, 0.8569]], "relaxed_in": "r²SCAN", "starting_structure": "a calculated one from the Alexandria database"}, "ground_state": {"method": "r²SCAN", "program": "dft", "energy_above_hull_meV_per_atom": 10, "magnetic_order": "none"}, "notes_on_the_results": {"notes": ["The valence band comes within 0.02 eV of its top at Γ too."]}, "run_times": {"this_property": ["r²SCAN single point with band energies, 6 runs (30 atoms, 36 k-points): from 63 s (bands at 24 k-points) to 7.9 min (bands at 320 k-points) on 16 vCPUs (Intel Xeon), summing to 30 min.", "BoltzTraP2, band interpolation and Boltzmann transport (30 atoms, 8 bands, 585 irreducible k-points): 13 s on 4 vCPUs (AMD EPYC).", "Together these used 8.0 vCPU-hours."]}}